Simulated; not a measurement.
{"formula": "Pt3In", "space_group": "P6_3/mmc", "property": "optical response and colour of a metal", "method": {"name": "r²SCAN", "program": "dft", "known_error": "In our tests on 21 metals, its reflectance near 633 nm missed the measured one by 4 percentage points in the median, but by 19 to 28 in copper, TiN and AuAl₂, and in an earlier test by 38 in VN."}, "notes": ["The spectrum is that of independent particles, without local fields or spin–orbit coupling. The free electrons' damping isn't calculated, but taken as 0.1 eV. The transitions between bands are smeared by 0.1 eV, and their lifetimes, which would smooth peaks and dips, are left out.", "A reflectance is a flat surface's at normal incidence, and the colour is that of its mirror reflection in daylight. They and ε are means over polarisations. The film is free-standing and has that mean ε, and the sunlight is AM1.5G. The sphere is far smaller than the wavelength, and a value for a range is a mean over photon energy.", "The lowest plasmon is taken as the first energy at which ε₁ rises through zero with an ε₂ under 2, or under 5 if that zero is sharp. The strongest peak of energy loss can lie far higher. Over 8 eV ε₁ often grazes zero, so the plasmon can be many eV wide, and another zero could have counted. Its energy hasn't been tested against measurement."], "structure": {"cell": {"a": 5.703, "c": 4.618}, "sites": [["Pt", "6h", 0.8361, 0.6722, 0.25], ["In", "2c", "1/3", "2/3", 0.25]], "relaxed_in": "r²SCAN", "starting_structure": "a calculated one from the Alexandria database"}, "values": {"unscreened_plasma_energy_of_free_electrons_eV": 3.95, "least_unscreened_plasma_energy_over_polarisations_eV": 3.35, "polarisation_of_plasmon_and_onset": "along c", "lowest_plasmon_eV": 21.94, "interband_onset_eV": null, "reflectance_percent": {"450 nm": 61, "550 nm": 64, "633 nm": 62, "650 nm": 62}, "permittivity_at_633_nm": {"ε1": -0.7, "ε2": 26}, "interband_ε2": {"0.5 eV": 57, "0.75 eV": 74, "1 eV": 51, "1.25 eV": 31, "1.5 eV": 25, "2 eV": 26, "3 eV": 13, "5 eV": 5.3}, "plasmonic_quality_−ε1/ε2_at_633_nm": 0.03, "colour_CIELAB": {"L*": 84, "a*": -2, "b*": 2, "C*": 3}, "sunlight_absorbed_by_an_opaque_piece_percent": 35, "daylight_through_a_10_nm_film_percent": 17, "width_of_hyperbolic_range_eV": 0.0, "absorption_of_a_small_sphere_in_water_um2_per_um3": {"400 to 700 nm": 14, "700 to 1350 nm": 3.8}, "mean_interband_ε2_from_800_to_2500_nm": 48}, "ground_state": {"method": "r²SCAN", "program": "dft", "energy_above_hull_meV_per_atom": 51, "magnetic_order": "none"}, "notes_on_the_results": {"notes": ["The free electrons' plasma energy is 3.95 eV (3.3 across c and 4.9 along c). The plasmon is given for light polarised along c, where the crystal conducts best. That polarisation's ε₁ first rises through zero at 0.64 eV, but with an ε₂ of 88 that is too damped to count as a plasmon. The lowest zero that is sharp, or has little loss, is the plasmon at 21.94 eV.", "Up to 8 eV, the mean ε₂ of the transitions between bands has a local peak of 7.3 at 6.6 eV. For light polarised along c, the ε₂ of the transitions between bands is already over 1 at 0.3 eV, the lowest energy that is looked at, so no onset is given. A clear window, in which it stays under 1 just above the plasmon, is looked for only where the plasmon lies under 5 eV.", "At 633 nm, by axis, ε is 6.4 + 30i across c and −15 + 16i along c. Depending on the polarisation, it reflects 57% across c and 72% along c, a contrast of 14 points by the unrounded values.", "Between 0.5 and 5 eV, a small sphere of it in water absorbs with its most prominent peak at 4.76 eV, where its cross-section for each volume is 67 μm² per μm³ and ε is −0.85 + 6.0i for the polarisation that absorbs most. The sphere's plasmon needs ε₁ near −3.5 and a small ε₂.", "From 1.25 eV to 2.23 eV, ε₁ is negative for one polarisation and positive for another, and that is the widest of several such stretches. But to count as hyperbolic it has to be larger in size than ε₂ in both, and no such range is 0.05 eV wide. Within that stretch it comes nearest at 1.64 eV, where ε is 8.7 + 28i across c and −21 + 22i along c.", "The remaining notes are on the crystal's structure and ground state.", "The crystal lies 51 meV per atom above another structure of this formula, a measured one (COD 9009698) in space group Pm-3m."]}, "run_times": {"this_property": ["r²SCAN single point with independent-particle optics (8 atoms, 640 k-points, 140 bands, k·p interpolation between the k-points): 2.1 min on 4 vCPUs (Intel Xeon)."]}}